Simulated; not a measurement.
{"formula": "Ni2B", "space_group": "I4/mcm", "property": "lattice thermal conductivity", "of": {"temperature_K": 600}, "method": {"name": "the phonons' Boltzmann equation with three-phonon, four-phonon and isotope scattering but none by electrons, and wave-like tunnelling between branches, on forces from r²SCAN", "program": "The DFT code, phono3py 4.13 and FourPhonon 1.3, with our own scripts for the force constants", "known_error": "In our test on six metals, against the lattice's part in published calculations that have the electrons' scattering, three came within 15% and three were about 2 to 4 times too high, and four carbides and nitrides that we checked for their high values were 4 to 9 times too high."}, "notes": ["The conductivity is a mean over directions, for the perfect lattice as it is at 0 K, whether or not that survives to this temperature.", "The force constants were fitted to the forces in 108 randomly displaced supercells, without the long-range forces of Born charges, which need a gap.", "In r²SCAN the crystal has no gap, or one of under 0.1 eV. Heat that electrons carry, which is most of a good metal's, is left out, and so is their scattering of phonons. In our test, InAs, InSb and black phosphorus, whose calculated gaps are under 0.1 eV, came within 13% of their measured conductivities. Cu, TiC and θ-TaN came within 15% of the lattice's part in published calculations that have that scattering, but W was 4 times as high. Al was about 2 to 3.5 times as high as published even without it.", "The strongest bonds set the cubic forces' share, which says little of a loosely held atom.", "The carriers' medians are weighted by the heat that each mode carries, and that of the free path needn't be the product of the other two. These medians follow whichever modes still carry the heat, so more scattering can raise them.", "Branches are counted from the lowest at each wavevector.", "The phonons' mesh has 1,782 wavevectors, and a listed mode's share of the heat is that of all its equivalent wavevectors together. The modes nearest Γ also stand for the longer waves that the mesh misses, so their shares, and those of the lowest frequencies, depend on the mesh. The four-phonon rates are sampled at random, so the lifetime and share of a mode that is scattered mostly that way can be far off.", "Tunnelling between branches is in the conductivity, and is left out of the shares of the heat and of the medians. Tunnelling isn't calculated again for any figure in grains, with one isotope or without four-phonon scattering.", "The grains' walls are taken to scatter every phonon.", "The heat capacity and the diffusivity too are the vibrations' alone.", "The supercells' electrons are smeared by 0.2 eV, which weakens any anomaly that comes from the Fermi surface.", "Wavevectors q are in the reciprocal axes of the conventional cell."], "caution": "Some of these results are doubtful; see the notes after them.", "structure": {"cell": {"a": 4.927, "c": 4.215}, "sites": [["Ni", "8h", 0.169, 0.669, 0], ["B", "4a", 0, 0, 0.25]], "relaxed_in": "r²SCAN", "starting_structure": "a measured one from the Crystallography Open Database"}, "values": {"conductivity_W_per_m_K": 6.5, "conductivity_by_axis_W_per_m_K": {"a": 6.4, "b": 6.4, "c": 6.8}, "isotopically_pure_conductivity_W_per_m_K": 6.7, "conductivity_in_100_nm_grains_W_per_m_K": 5.3, "lattice_thermal_diffusivity_mm2_per_s": 1.4, "isochoric_heat_capacity_MJ_per_m3_K": 4.61, "heat_carriers": {"median_free_path_nm": 10, "median_speed_km_per_s": 3.3, "median_lifetime_ps": 2.7, "percent_of_heat_capacity_that_carries_half_the_heat": 1.5}, "frequency_below_which_heat_is_carried_cm-1": {"50%": 124, "90%": 258}, "percent_of_heat_by_frequency_cm-1": {"0 to 50": 12, "50 to 100": 27, "100 to 150": 21, "150 to 200": 16, "200 to 250": 14, "250 to 300": 8, "over 300": 3}, "percent_of_heat_by_branch": {"1": 14, "2": 22, "3": 28, "4": 1, "5": 3, "6": 10, "7 to 18": 21}, "modes_that_carry_the_most_heat": [{"branch": 3, "at": "q = (1/9, 0, 0)", "equivalent_wavevectors": 4, "frequency_cm-1": 54, "speed_km_per_s": 7.1, "lifetime_ps": 16, "percent_of_heat": 4.4}, {"branch": 3, "at": "q = (0, 0, 1/11)", "equivalent_wavevectors": 2, "frequency_cm-1": 50, "speed_km_per_s": 6.9, "lifetime_ps": 34, "percent_of_heat": 4.1}, {"branch": 3, "at": "q = (1/9, 0, 1/11)", "equivalent_wavevectors": 8, "frequency_cm-1": 71, "speed_km_per_s": 6.6, "lifetime_ps": 6.1, "percent_of_heat": 2.4}, {"branch": 2, "at": "q = (1/9, 0, 0)", "equivalent_wavevectors": 4, "frequency_cm-1": 32, "speed_km_per_s": 4.2, "lifetime_ps": 22, "percent_of_heat": 2.1}, {"branch": 3, "at": "q = (1/9, 1/9, 0)", "equivalent_wavevectors": 4, "frequency_cm-1": 79, "speed_km_per_s": 7.1, "lifetime_ps": 8.3, "percent_of_heat": 2.0}, {"branch": 3, "at": "q = (2/9, 1/9, 1/11)", "equivalent_wavevectors": 16, "frequency_cm-1": 126, "speed_km_per_s": 6.2, "lifetime_ps": 3.5, "percent_of_heat": 1.9}, {"branch": 1, "at": "q = (1/9, 0, 0)", "equivalent_wavevectors": 4, "frequency_cm-1": 25, "speed_km_per_s": 3.3, "lifetime_ps": 28, "percent_of_heat": 1.7}, {"branch": 2, "at": "q = (1/9, 1/9, 1/11)", "equivalent_wavevectors": 8, "frequency_cm-1": 49, "speed_km_per_s": 3.7, "lifetime_ps": 13, "percent_of_heat": 1.5}], "heat_capacity_weighted_anharmonic_linewidth_percent_of_frequency": 4.2, "that_linewidth_without_four_phonon_scattering_percent": 2.5, "cubic_forces_at_classical_thermal_displacements_percent_of_harmonic": 23, "four_phonon_percent_of_heat_carrying_phonons_scattering": 17, "tunnelling_percent_of_conductivity": 4}, "ground_state": {"method": "r²SCAN", "program": "dft", "energy_above_hull_meV_per_atom": 0, "magnetic_order": "none"}, "notes_on_the_results": {"notes": ["The conductivity would be 29% higher without four-phonon scattering, and 2% lower in the relaxation-time approximation.", "Our own correction for the longest sound waves, which phono3py's mesh samples poorly, gives 10% of the conductivity.", "At 600 K its phonons are strongly damped. Heat then also shifts their frequencies, which is left out, and can change the value by a third or more.", "A separate calculation of its harmonic spectrum, by frozen waves, found no imaginary mode at its own wavevectors.", "The remaining notes are on the crystal's structure and ground state.", "Learned potentials relaxed some other structures of this formula and put them higher, and DFT didn't calculate them, so one may still be lower."]}, "run_times": {"this_property": ["Drawing of randomly displaced supercells: 1 s on 4 vCPUs (AMD EPYC).", "r²SCAN single point, 88 runs: from 12 s (24 atoms, 4×4×4 k-mesh) to 2.2 min (30 atoms, 175 k-points) on 16 vCPUs, summing to 43 min.", "r²SCAN single point, 24 runs (18 atoms): from 38 s (90 k-points) to 94 s (96 k-points) on 4 vCPUs, summing to 24 min.", "phono3py and FourPhonon, phonon Boltzmann transport with three-phonon scattering and randomly sampled four-phonon processes, after a fit of force constants to given forces (6 atoms, 1,782 three-phonon q-points): 3.0 min on 16 vCPUs (Intel Xeon).", "Together these used 14 vCPU-hours."]}}